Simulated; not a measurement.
{"formula": "Sr2Ca2CoFe3O12", "space_group": "Pm", "property": "relaxed structure and formation energy", "method": {"name": "r²SCAN+U (U = 2.3 eV on Co and 2.5 eV on Fe)", "program": "dft", "known_error": "On oxides and halides with a U in our tests, it missed measured formation enthalpies by 0.03 eV per atom and volumes by 1% on average. Its competing phases and elements may have used any of our builds. Put on one zero, their energies agreed within 0.13 meV per atom in nine of ten, but about one magnetic run in fifty ended in another state."}, "notes": ["The hull is built from a list of measured and predicted phases of these elements, in the same method. Most of those were relaxed by a learned potential and then loosely by DFT, which in a few left the potential's cell as it was.", "The energies of the metals with a U, and of O₂, F₂ and Cl₂, each have a shift that is fitted to measured formation enthalpies.", "The states at the Fermi level are averaged over about 0.1 eV.", "A label such as Sr1 counts that element's sites, in the structure's order.", "The formation energy is relative to fcc Sr (ferromagnetic in r²SCAN, unlike the real metal; the moments lower that metal by about 8 meV per Sr atom), fcc Ca, Co's fitted energy, Fe's fitted energy and O₂'s fitted energy.", "r²SCAN+U can choose the wrong magnetic order, or give one to a crystal that really has none."], "caution": "Some of these results are doubtful; see the notes after them.", "values": {"formation_energy_eV_per_atom": -2.129, "energy_above_hull_meV_per_atom": 45, "band_gap_eV": 0.0, "states_at_fermi_level_per_eV_per_atom": 0.13, "unenhanced_sommerfeld_coefficient_mJ_per_K2_per_mol_of_atoms": 0.3, "density_g_per_cm3": 5.05, "volume_Å3_per_atom": 11.08, "magnetic_order": "ferromagnetic", "kind_of_order_is_decided_in_this_method": true, "net_moment_μB_per_formula_unit": 15.0, "dimensions_of_bonding": 3, "is_polar": true, "nearest_neighbours_Å": {"Co–O": 1.81, "Fe–O": 1.86, "Ca–O": 2.34, "Sr–O": 2.5}, "neighbours": {"Sr1, Sr2, Sr3 and Sr4": "12 O at 2.50 to 3.11 Å [distorted SrO₁₂ cuboctahedron]", "Ca1 and Ca2": "12 O at 2.36 to 2.98 Å [distorted CaO₁₂ cuboctahedron]", "Ca3": "10 O at 2.42 to 2.75 Å [1 more O at 3.06 Å]", "Ca4": "12 O (4 at 2.34 to 2.44 and 8 at 2.74 to 2.99 Å) [distorted CaO₁₂ cuboctahedron]", "Co": "6 O at 1.81 to 2.03 Å [CoO₆ octahedron, uneven bonds, angles 86 to 94°]", "Fe1 and Fe2": "6 O at 1.86 to 1.97 Å [FeO₆ octahedron]", "Fe3": "6 O (1 at 1.90, 3 at 1.92 and 2 at 1.99 Å) [FeO₆ octahedron]", "O1": "2 Co at 1.94 Å (159° apart), 2 Ca at 2.36 and 2.49 Å and 2 Sr at 2.79 and 3.11 Å", "O2 and O8": "2 Fe at 1.92 to 1.94 Å (162 to 169° apart), 2 Ca at 2.38 to 2.78 Å and 2 Sr at 2.59 to 3.04 Å", "O3, O4 and O16": "2 Fe at 1.90 to 1.92 Å (166 to 168° apart), 2 Sr at 2.53 to 2.74 Å and 2 Ca at 2.65 to 2.97 Å", "O5": "2 Fe at 1.93 Å (160° apart), 1 Ca at 2.36 Å and 2 Sr at 2.67 and 2.69 Å", "O6": "2 Co at 1.94 Å (158° apart), 1 Ca at 2.34 Å and 2 Sr at 2.61 and 2.70 Å", "O7": "2 Fe at 1.92 Å (168° apart), 2 Sr at 2.55 and 2.95 Å and 2 Ca at 2.55 and 2.76 Å", "O9": "1 Co at 1.81 Å, 1 Fe at 1.99 Å (Co–O–Fe 170°), 2 Sr at 2.54 and 2.71 Å and 2 Ca at 2.75 and 2.85 Å", "O10": "1 Fe at 1.86 Å, 1 Co at 1.99 Å (Fe–O–Co 159°), 3 Ca (1 at 2.42, 1 at 2.77 and 1 at 2.98 Å) and 1 Sr at 2.58 Å", "O11": "1 Fe at 1.87 Å, 1 Co at 2.03 Å (Fe–O–Co 166°), 3 Sr (1 at 2.50, 1 at 2.58 and 1 at 2.89 Å) and 1 Ca at 2.74 Å", "O12": "1 Co at 1.83 Å, 1 Fe at 1.99 Å (Co–O–Fe 167°), 2 Ca at 2.46 and 2.94 Å and 2 Sr at 2.69 and 2.76 Å", "O13": "2 Fe at 1.91 and 1.92 Å (164° apart), 2 Ca at 2.43 and 2.99 Å and 2 Sr at 2.71 and 2.72 Å", "O14": "2 Fe at 1.92 and 1.97 Å (165° apart), 1 Ca at 2.44 Å and 3 Sr (1 at 2.66, 1 at 2.73 and 1 at 3.02 Å)", "O15": "2 Fe at 1.90 and 1.94 Å (165° apart), 3 Ca (1 at 2.44, 1 at 2.63 and 1 at 2.76 Å) and 1 Sr at 3.01 Å"}, "shortest_distances_of_other_pairs_Å": {"Ca–Fe": 3.21, "Sr–Co": 3.22, "Ca–Co": 3.23, "Sr–Fe": 3.24, "Ca–Ca": 3.71, "Sr–Ca": 3.73, "Sr–Sr": 3.76, "Co–Fe": 3.79, "Fe–Fe": 3.79, "Co–Co": 3.81}, "lowest_mixture_of_other_formulas": [{"formula": "SrFeO3", "space_group": "Pm-3m", "share_of_atoms": 0.5, "formation_energy_eV_per_atom": -2.236, "structure_is_from": "the Materials Project"}, {"formula": "CaFeO3", "space_group": "Pnma", "share_of_atoms": 0.25, "formation_energy_eV_per_atom": -2.231, "structure_is_from": "the Materials Project"}, {"formula": "CaCo2O4", "space_group": "Pmmn", "share_of_atoms": 0.175, "formation_energy_eV_per_atom": -1.879, "structure_is_from": "the Materials Project"}, {"formula": "CaO2", "space_group": "C2/c", "share_of_atoms": 0.075, "formation_energy_eV_per_atom": -2.259, "structure_is_from": "OQMD"}], "energy_above_that_mixture_meV_per_atom": 45}, "structure": {"cell": {"a": 7.577, "b": 7.63, "c": 7.663, "beta": 89.71}, "sites": [["Sr", "1a", 0.0074, 0, 0.0021], ["Sr", "1a", 0.5032, 0, 0.0048], ["Sr", "1b", 0, 0.5, 0], ["Sr", "1b", 0.4807, 0.5, 0.5032], ["Ca", "1a", -0.0067, 0, 0.503], ["Ca", "1a", 0.4831, 0, 0.5044], ["Ca", "1b", -0.0207, 0.5, 0.4961], ["Ca", "1b", 0.4928, 0.5, 0.0012], ["Co", "2c", 0.2438, 0.2505, 0.7489], ["Fe", "2c", 0.2435, 0.2508, 0.2547], ["Fe", "2c", 0.7435, 0.2494, 0.2543], ["Fe", "2c", 0.7439, 0.2496, 0.7507], ["O", "1a", 0.2257, 0, 0.707], ["O", "1a", 0.2224, 0, 0.2892], ["O", "1a", 0.7648, 0, 0.2329], ["O", "1a", 0.7599, 0, 0.7723], ["O", "1b", 0.2726, 0.5, 0.2204], ["O", "1b", 0.2712, 0.5, 0.7889], ["O", "1b", 0.7276, 0.5, 0.2756], ["O", "1b", 0.7357, 0.5, 0.7274], ["O", "2c", 0.0058, 0.264, 0.7663], ["O", "2c", 0.2166, 0.2874, 0.4934], ["O", "2c", 0.2618, 0.224, 1.0122], ["O", "2c", 0.4834, 0.2302, 0.7283], ["O", "2c", 0.4942, 0.2254, 0.2801], ["O", "2c", 0.7204, 0.2743, -0.0004], ["O", "2c", 0.7672, 0.227, 0.5051], ["O", "2c", 0.9928, 0.2698, 0.2372]], "relaxed_in": "r²SCAN+U (U = 2.3 eV on Co and 2.5 eV on Fe)", "before_relaxation": {"source": "a calculated one from the Materials Project", "space_group": "Pm", "cell": {"a": 7.695, "b": 7.75, "c": 7.73, "beta": 90.14}, "sites": [["Sr", "1a", 0, 0, 0], ["Sr", "1a", 0.4948, 0, 0.0002], ["Sr", "1b", 0.0001, 0.5, 0.0001], ["Sr", "1b", 0.4946, 0.5, 0.5033], ["Ca", "1a", 0.0002, 0, 0.503], ["Ca", "1a", 0.4944, 0, 0.503], ["Ca", "1b", 0, 0.5, 0.503], ["Ca", "1b", 0.4946, 0.5, 0.0004], ["Co", "2c", 0.2476, 0.2501, 0.7508], ["Fe", "2c", 0.2474, 0.25, 0.2535], ["Fe", "2c", 0.7473, 0.2501, 0.253], ["Fe", "2c", 0.7474, 0.2501, 0.7505], ["O", "1a", 0.2464, 0, 0.7447], ["O", "1a", 0.2474, 0, 0.2569], ["O", "1a", 0.7473, 0, 0.2566], ["O", "1a", 0.7473, 0, 0.7469], ["O", "1b", 0.2473, 0.5, 0.2528], ["O", "1b", 0.2474, 0.5, 0.7508], ["O", "1b", 0.7474, 0.5, 0.253], ["O", "1b", 0.7475, 0.5, 0.7504], ["O", "2c", 0.0058, 0.2501, 0.748], ["O", "2c", 0.2464, 0.2479, 0.5062], ["O", "2c", 0.2485, 0.2522, 0.9972], ["O", "2c", 0.4889, 0.2499, 0.7497], ["O", "2c", 0.4967, 0.2499, 0.2527], ["O", "2c", 0.7451, 0.2519, 0.0002], ["O", "2c", 0.7494, 0.2483, 0.5033], ["O", "2c", 0.9979, 0.2501, 0.2568]]}}, "notes_on_the_results": {"notes": ["DFT reaches this structure both by itself and after a learned potential has taken the relaxation's first steps. No distortion of lower symmetry was looked for, except any that an order of spins or orbitals brings, so the crystal may be unstable against one.", "Through its 12 O, Sr1 shares faces with 4 Sr, 2 Ca, 2 Co and 6 Fe, and corners with 12 Ca. Through their 12 O, Sr2 and Sr3 each share faces with 2 Sr, 4 Ca, 2 Co and 6 Fe, and corners with 8 Sr and 4 Ca. Through its 12 O, Sr4 shares faces with 5 Ca, 2 Co and 6 Fe, an edge with 1 Ca, and corners with 8 Sr and 4 Ca. Through its 10 to 12 O, each Ca shares faces with 2 to 6 Sr, 0 to 4 Ca, 0 to 2 Co and 4 to 6 Fe, edges with 0 to 1 Sr, 0 to 2 Co and 0 to 2 Fe, and corners with 4 to 12 Sr and 0 to 8 Ca. Through its 6 O, Co shares faces with 4 Sr and 3 Ca, an edge with 1 Ca, and corners with 2 Co (Co–O–Co 158 to 159°) and 4 Fe. Through its 6 O, Fe1 shares faces with 4 Sr and 3 Ca, an edge with 1 Ca, and corners with 2 Co and 4 Fe (Fe–O–Fe 160 to 168°). Through its 6 O, Fe2 shares faces with 4 Sr and 4 Ca, and corners with 6 Fe (Fe–O–Fe 164 to 168°). Through its 6 O, Fe3 shares faces with 4 Sr and 4 Ca, and corners with 2 Co and 4 Fe (Fe–O–Fe 165 to 169°).", "No other structure of this formula was found to lie lower.", "Occupations of the d shells' natural orbitals, out of 1 for each spin, with U = 2.3 eV on Co and 2.5 eV on Fe: Co, majority 1.00 × 3, 0.92, 0.83 and minority 0.99, 0.42, 0.27, 0.25 × 2; Fe1, majority 1.00 × 3, 0.86, 0.81 and minority 0.33, 0.30, 0.20, 0.18, 0.16; Fe2, majority 1.00 × 3, 0.88, 0.86 and minority 0.30, 0.28, 0.17, 0.16 × 2; Fe3, majority 1.00 × 3, 0.93, 0.86 and minority 0.30, 0.26, 0.17, 0.16, 0.15.", "The electrons with a U may settle in several states, and this is the lowest that a search found in this cell.", "The crystal comes out as a metal with its U, which suits insulators: a U favours moments, and an order of charges or orbitals that would open a gap can be missed."]}, "run_times": {"relaxation_and_ground_state": ["The learned potential PET-OMat, first guess at the structure, which DFT may not use (40 atoms): 24 s on 4 vCPUs (AMD EPYC).", "r²SCAN+U single point, 68 runs: from 16 s (40 atoms, 16 k-points, spin-polarised, light settings) to 3.8 min (80 atoms, 100 k-points, spin-polarised) on 16 vCPUs, summing to 68 min.", "r²SCAN+U search for the lowest filling of the orbitals, 2 runs (40 atoms, 8 k-points, spin-polarised, light settings): 6.6 to 15 min each on 16 vCPUs (AMD EPYC).", "r²SCAN+U search for the lowest filling of the orbitals (40 atoms, 8 k-points, spin-polarised, light settings): 76 s on 4 vCPUs (AMD EPYC).", "r²SCAN+U relaxation, 5 runs (spin-polarised): from 2.9 min (40 atoms, 36 k-points, 11 steps) to 7.3 min (80 atoms, 100 k-points, 6 steps) on 16 vCPUs (AMD EPYC), summing to 26 min.", "r²SCAN+U single point with band energies, 2 runs (40 atoms, 200 k-points, spin-polarised): 2.9 min (bands at 20 k-points) and 5.4 min (bands at 134 k-points) on 16 vCPUs (AMD EPYC).", "Together these used 33 vCPU-hours."]}}